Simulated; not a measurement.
{"property": "capture of carriers at a defect's level", "host": "silicon", "formula": "Si", "space_group": "Fd-3m", "defect": "Au on a site of Si next to an interstitial F", "symbol": "Au_Si–F_i", "level": "(+2/+1)", "series": ["Capture at the levels of Au_Si–F_i in silicon", "Capture at the (+2/+1) level of Au_Si in silicon, alone and with a neighbouring defect", "Capture at the (+2/+1) level of F_i in silicon, alone and with a neighbouring defect"], "method": "Every value is calculated by DFT, and not measured, in our plane-wave PAW DFT code. Each is under its method's name: the screened hybrid HSE06; DD-r²SCAN, which is r²SCAN with a share of 1/ε∞ = 0.089 of unscreened exact exchange; the middle-range hybrid HISS; or plain r²SCAN, whose gap is too narrow. The cell has 216 sites, on r²SCAN's lattice, with a shifted 2×2×2 k-mesh and smooth cutoffs centred on 510 eV (HSE06 and HISS) and 570 eV (DD-r²SCAN and r²SCAN). Each charge's start came from a search of many sites, shapes and spins in r²SCAN and HSE06, on an earlier build. HSE06 relaxed those starts. To find two states that a downhill path joins, one charge's structure is then given the other charge and relaxed. Each method relaxed both states at those spins, and followed each along the line through the minima, with closed shells kept unpolarised. Lower electronic states were searched for at both minima's structures, and not at the other points. The points take a looser SCF tolerance than the default, which moved a test's energy by under 0.2 meV. Where the carrier leaves its orbital on the defect, the difference of the two curves is extended as a straight line. Levels have Kumagai and Oba's correction (Phys. Rev. B 89, 195205), and count from that method's own band edges. Cross-sections follow Alkauskas, Yan and Van de Walle (Phys. Rev. B 90, 075202), on each method's anharmonic curves. All take HSE06's electron–phonon coupling with the bands within 26 meV of the edge, uncorrected for the cell's charge, and a point charge's Sommerfeld factor at HSE06's harmonic mean mass. That analysis is by our own code. There is no spin–orbit coupling, dispersion term, vibrational entropy or narrowing of the gap by vibrations.", "lab_check": {"result": "This kind missed most of the marks that were set before it was compared with measurements. Only its levels passed. The figures are HSE06's, mostly for Si, Ge and GaN, and no gate oxide or silicon nitride was checked.", "levels": "Passed in HSE06 and DD-r²SCAN, and missed in the other two. 55 of 57 were found, and missed by 0.13 eV on average (10% of the gap), and by up to 0.67. DD-r²SCAN's missed by 0.13, HISS's by 0.18 and r²SCAN's by 0.28. Differences within a host missed by 0.14 eV, which is 90% of their mean size, though those over 0.2 eV had the right sign in 93% of pairs. The only three in oxides (Ga₂O₃ and ZnO) were all about 0.4 eV too shallow (34 to 71% of their depth). HSE06's gaps of GaN and AlN are 8% too narrow, and the other hybrids' 5 to 16% too wide. Oxides' gaps may be further off.", "relaxation_energies": "Missed. 20 were too large by 0.17 eV on average (53% of the measured mean), as an offset and not a factor, and the other hybrids' were larger still. In GaN about 0.07 eV of that comes from how the measured ones are defined. Changes within a host were good to 28%, and those over 0.1 eV had the right sign in 96% of pairs. Ten phonon energies were 37% too low, largely as they leave out the ions beyond the cell.", "light": "Missed. All 16 energies were too low, by 0.45 eV on average (17%; DD-r²SCAN's missed by 12% and HISS's by 11%) and by up to 1.3 in ZnO, though changes over 0.2 eV within a host all had the right sign. Ten widths in GaN were within 11% on average, but their order was unreliable.", "cross_sections": "Missed badly. 30 of 44 got a value. The 16 that release under three times their relaxation energy were off by a median factor of 10, and by up to 10⁵. The other 14 were off by a median factor of about 6,000, and by up to 10¹⁰ or more, nearly all too low, as were all 7 at attractive centres.", "barriers": "Missed. The cross-sections' own had a value for only 11, which missed by 0.02 eV on average, or as much as their size. Of the 16 classical barriers on the curves, 8 were under 0.1 eV, and the rest were 0.12 to 2.3 eV. So a high barrier or a small cross-section here doesn't show that the real capture is slow."}, "known_error": "A random sample, of 69 levels of 25 defects, was repeated in HSE06 in a cell about twice as large, at one k-point. In gaps over 2 eV the levels moved by 0.3% of the gap on average, the relaxation energies by 1.5% of their mean and the barriers by 5% of theirs. In narrower gaps those were 1.3%, 7% and 27%, the last mostly in a few cases. Cross-sections typically moved under twofold, but at worst by over 10⁵ (in Ge). By the later, fuller set of those repeats, about one in nine distances between the minima, and one in seven Huang–Rhys factors, moved by 10% or more. Searching 26 crossings in all coordinates changed their barriers by about 20% of their mean, and lowered 5 by over 0.1 eV. In a small cell, VASP's HSE06 repeated 172 sums of the two relaxation energies to 0.3% of their mean in the wider gaps, and to 0.5% in the narrower. In one more it ended in another electronic state, and was 55% higher. A barrier that rests on an extended curve is rough. Searching 61 defects again, with three times the random moves, found a lower state at 7 of their 183 stable charges (4%).", "definitions": "Q is the mass-weighted distance along the straight line from the higher charge's minimum (x = 0) to the lower's (x = 1). A charge's relaxation energy is its energy at the other's structure above its own minimum. Its phonon energy is from the cell's curvature along Q about that minimum, and its Huang–Rhys factor counts the phonons in its relaxation. A barrier on the curves is the least classical energy at which the two states meet, with the carrier at its band's edge. Tunnelling or a crossing off the line can make a real activation energy far lower, and a repulsive centre's field adds to it. Marcus's is (released − λ)²/4λ, for the mean relaxation energy λ, where the two are within twofold. A capture is inverted if it releases more than the final charge's relaxation energy. Light's energies are vertical ones, between the level and that band's edge. They're given where they lie in the gap and both charges keep the carrier on the defect, and don't show that it glows. A width is at half height, for a Gaussian. It takes one vibration along the line for all those in the cell, and so is narrower than they would give wherever soft and stiff ones both take part. A cross-section is for direct capture by many phonons alone, into one final structure, and is the coefficient over √(3kT/m), with the density-of-states mass. It leaves out capture through excited or hydrogen-like states, other vibrations, Auger capture and light, so a real one can be far larger. The carrier is taken to be in its band, though many oxides trap holes by themselves. A host's atom between the sites, with an empty site beside it, has sometimes just swung aside by about 1 Å, with its bonds whole. A small v is a vacancy.", "notes_with_values_in_HSE06_unless_they_name_another_method": ["Some of these results are doubtful; see the notes after them."], "band_gap_eV": {"HSE06": 1.14, "DD-r²SCAN": 1.15, "HISS": 1.42, "r²SCAN": 0.77}, "level_above_valence_band_eV": {"HSE06": 0.14, "DD-r²SCAN": 0.1, "HISS": 0.23, "r²SCAN": -0.05}, "distance_between_the_minima_u½Å": {"HSE06": 2.42, "DD-r²SCAN": 2.36, "HISS": 2.64, "r²SCAN": 2.09}, "longest_move_of_an_atom_Å": {"HSE06": 0.15, "DD-r²SCAN": 0.14, "HISS": 0.16, "r²SCAN": 0.13}, "states": [{"charge": 2, "net_spin_μB": 0, "structure_in_HSE06": "One Au lies between the sites, with 6 Si at 2.49 to 2.80 Å and 1 F at 2.68 Å. One F lies between the sites, with 1 Si at 1.62 Å. A 4-fold site of Si is empty, 1.61 Å from the Au and 1.07 Å from the F. Those two atoms are 2.68 Å apart.", "relaxation_energy_eV": {"HSE06": 0.11, "DD-r²SCAN": 0.1, "HISS": 0.13, "r²SCAN": 0.08}, "phonon_energy_meV": {"HSE06": 13, "DD-r²SCAN": 13, "HISS": 13, "r²SCAN": 12}, "Huang_Rhys_factor": {"HSE06": 8.6, "DD-r²SCAN": 8.0, "HISS": 10.0, "r²SCAN": 6.2}}, {"charge": 1, "net_spin_μB": 1, "structure_in_HSE06": "One Au lies between the sites, with 6 Si at 2.44 to 2.90 Å and 1 F at 2.58 Å. One F lies between the sites, with 1 Si at 1.62 Å. A 4-fold site of Si is empty, 1.46 Å from the Au and 1.13 Å from the F. Those two atoms are 2.58 Å apart.", "relaxation_energy_eV": {"HSE06": 0.1, "DD-r²SCAN": 0.09, "HISS": 0.12, "r²SCAN": 0.06}, "phonon_energy_meV": {"HSE06": 12, "DD-r²SCAN": 12, "HISS": 12, "r²SCAN": 11}, "Huang_Rhys_factor": {"HSE06": 8.5, "DD-r²SCAN": 8.0, "HISS": 10.0, "r²SCAN": 4.8}}], "electron_capture": {"reaction": "Au_Si–F_i(+2) + e⁻ → Au_Si–F_i(+1)", "centre": "attractive", "energy_released_eV": {"HSE06": 1.0, "DD-r²SCAN": 1.05, "HISS": 1.19, "r²SCAN": 0.82}, "barrier_rests_on_an_extended_curve_in": "HSE06, DD-r²SCAN and HISS", "barrier_on_the_curves_eV": {"HSE06": 2.34, "DD-r²SCAN": "over 2.5", "HISS": "over 2.5", "r²SCAN": "over 2.5"}, "Marcus's_barrier_eV": {"HSE06": 1.91, "DD-r²SCAN": 2.35, "HISS": 2.28, "r²SCAN": 2.14}, "emitted_light_eV": {"HSE06": 0.9, "DD-r²SCAN": 0.96, "HISS": 1.07, "r²SCAN": 0.76}, "its_width_at_0_K_eV": {"HSE06": 0.08, "DD-r²SCAN": 0.08, "HISS": 0.09, "r²SCAN": 0.05}, "absorbed_light_that_frees_the_carrier_eV": {"HSE06": 1.11, "HISS": 1.32}, "doubts_on_the_cross_section": "In HSE06 the capture releases over three times its relaxation energy, where one vibration gives far too little, and other routes usually take over. An attractive centre often captures much faster through its hydrogen-like states.", "direct_multiphonon_cross_section_at_300_K_cm²": {"HSE06": "under 1e-24", "DD-r²SCAN": "under 1e-24", "HISS": "under 1e-24", "r²SCAN": "under 1e-24"}, "in_HSE06": {"coupling_eV_per_u½Å": 0.0038, "coupling_taken_at": "Au_Si–F_i(+1)", "Sommerfeld_factor_at_300_K": 15.0}}, "hole_capture": {"reaction": "Au_Si–F_i(+1) + h⁺ → Au_Si–F_i(+2)", "centre": "repulsive", "energy_released_eV": {"HSE06": 0.14, "DD-r²SCAN": 0.1, "HISS": 0.23, "r²SCAN": -0.05}, "barrier_on_the_curves_eV": {"HSE06": 0.0, "DD-r²SCAN": 0.0, "HISS": 0.02, "r²SCAN": 0.05}, "Marcus's_barrier_eV": {"HSE06": 0.0, "DD-r²SCAN": 0.0, "HISS": 0.02, "r²SCAN": 0.05}, "emitted_light_eV": {"HISS": 0.1}, "absorbed_light_that_frees_the_carrier_eV": {"HSE06": 0.24, "DD-r²SCAN": 0.19, "HISS": 0.35}, "doubts_on_the_cross_section": "The coupling is that of one of several orbitals of nearly the same energy, so the carrier's own may differ.", "direct_multiphonon_cross_section_at_300_K_cm²": {"HSE06": 2.1e-16, "DD-r²SCAN": 1.6e-16, "HISS": 1.8e-16}, "its_range_among_the_hybrids_in_decades": 0.1, "in_HSE06": {"coupling_eV_per_u½Å": 0.0072, "coupling_taken_at": "Au_Si–F_i(+2)", "Sommerfeld_factor_at_300_K": 0.042, "coefficient_at_300_K_cm³_per_s": 3.2e-09, "cross_section_cm²": {"150 K": 1.1e-16, "450 K": 2.5e-16}, "its_activation_energy_near_300_K_eV": 0.02}}, "agreement_between_methods": {"the_level_lies": {"in the gap's lower half": "HSE06, DD-r²SCAN and HISS", "outside the gap": "r²SCAN"}, "the_lower_barrier_on_the_curves_is": {"the hole's": "HSE06, DD-r²SCAN, HISS and r²SCAN"}, "the_electron's_capture_is": {"inverted": "HSE06, DD-r²SCAN, HISS and r²SCAN"}, "the_hole's_capture_is": {"inverted": "HSE06 and HISS", "not inverted": "DD-r²SCAN and r²SCAN"}, "range_of_λ_among_the_hybrids_as_percent_of_its_mean": 25}, "atoms_in_HSE06": {"orbital_that_takes_the_carrier": "By Löwdin's projections at x = 0.5 and one k-point, which can make like atoms differ, it has 24% on Si2 (mostly p), 24% on Si4 (mostly p) and 7% on Au1 (mostly d), and 13% on the half of the atoms that is furthest from the defect.", "bonds_and_near_distances_that_change_most_Å_from_+2_to_+1": ["Si7–Au1 2.804 → 2.899", "Si5–Au1 2.803 → 2.896", "Si6–Au1 2.804 → 2.871", "Si3–Au1 2.486 → 2.440", "Si4–Au1 2.487 → 2.450", "Si2–Au1 2.486 → 2.451"], "columns": "atom | place at x = 0, in Å from the defect's middle | move to x = 1, in Å | moments at x = 0 and 1, in μB", "nearest_atoms": ["F1 | -0.72 -0.72 -0.72 | 0.01 -0.11 0.01 | 0.00 0.01", "Au1 | 0.82 0.82 0.82 | -0.09 -0.07 -0.09 | 0.00 0.14", "Si1 | -1.66 -1.66 -1.66 | -0.01 -0.04 -0.02 | 0.00 0.00", "Si2 | 1.40 1.40 -1.52 | 0.05 -0.04 -0.01 | 0.00 0.19", "Si3 | 1.40 -1.52 1.40 | -0.02 0.02 -0.02 | 0.00 -0.01", "Si4 | -1.52 1.40 1.40 | -0.01 -0.04 0.05 | 0.00 0.19", "Si5 | -0.06 2.71 2.71 | -0.03 0.00 0.01 | 0.00 0.04", "Si6 | 2.71 -0.06 2.71 | -0.02 0.02 -0.02 | 0.00 0.00", "Si7 | 2.71 2.71 -0.06 | 0.01 0.00 -0.03 | 0.00 0.04"]}, "curves_in_HSE06": {"columns": "x | Q in u½Å | the cell's energy in eV above its own minimum, of Au_Si–F_i(+2) | of Au_Si–F_i(+1). Brackets mark a point that the curve leaves out, as one charge's electrons are changing their state there or before it, and a dash one that wasn't obtained.", "points": ["-4.70 | -11.37 | 2.584 | –", "-3.43 | -8.30 | 1.393 | –", "-2.25 | -5.45 | 0.602 | –", "-1.11 | -2.70 | 0.146 | (0.326)", "0.00 | 0.00 | 0.000 | 0.100", "0.25 | 0.60 | 0.007 | 0.056", "0.50 | 1.21 | 0.028 | 0.025", "0.75 | 1.81 | 0.063 | 0.006", "1.00 | 2.42 | 0.110 | 0.000", "2.20 | 5.33 | 0.493 | 0.132", "3.59 | 8.69 | (1.136) | 0.576", "5.14 | 12.43 | (1.941) | 1.373", "6.87 | 16.62 | – | 2.600"]}, "repeats": {"HSE06_in_64_sites_at_one_k_point": {"level_above_valence_band_eV": -0.12, "distance_u½Å": 2.08, "relaxation_energies_eV": [0.1, 0.09], "barriers_eV": {"electron": "over 2.5", "hole": 0.12}, "sum_of_that_cell's_own_two_relaxation_energies_at_those_structures_eV": {"HSE06 in our DFT code": 0.193, "HSE06 in VASP 6.6.1, at 600 eV": 0.19}}}, "host_crystal": {"primitive_cell_Å": ["0.0000 2.7221 -2.7221", "-2.7221 -2.7221 0.0000", "0.0000 2.7221 2.7221"], "supercell_matrix": [[-3, -6, -3], [-3, 0, 3], [-3, 0, -3]], "nearest_image_Å": 16.3, "means_over_directions_in_HSE06": {"optical_permittivity": 11.22, "static_permittivity": 11.2}, "masses_of_one_band_and_valley_in_HSE06": {"electron": {"density_of_states": 0.32, "harmonic_mean": 0.26}, "hole": {"density_of_states": 0.57, "harmonic_mean": 0.22}}}, "notes_on_the_results": {"notes_with_values_in_HSE06_unless_they_name_another_method": ["In Au_Si–F_i(+2), Au has left its site.", "In Au_Si–F_i(+1), Au has left its site.", "In r²SCAN the level lies outside the gap, so one of the two charges would give up its carrier to a band."]}, "run_times": ["HSE06 relaxation and search for lower electronic states in our DFT code, 3 runs (217 atoms): 44 to 140 s each on one H200.", "HSE06 in our DFT code: both charges' relaxations, the points of both curves, and the searches for lower electronic states, 2 runs (65 to 217 atoms): 115 to 492 s each on one H200.", "HSE06 relaxation of the perfect supercell, and band edges in the primitive cell, in our DFT code, 2 runs (64 to 216 atoms): 10 to 22 s each on one H200.", "HSE06 electron–phonon couplings with the band edges in our DFT code (217 atoms): 522 s on one H200.", "DD-r²SCAN in our DFT code: both charges' relaxations, the points of both curves, and the searches for lower electronic states (217 atoms): 899 s on one H200.", "DD-r²SCAN relaxation of the perfect supercell, and band edges in the primitive cell, in our DFT code (216 atoms): 26 s on one H200.", "HISS in our DFT code: both charges' relaxations, the points of both curves, and the searches for lower electronic states (217 atoms): 636 s on one H200.", "HISS relaxation of the perfect supercell, and band edges in the primitive cell, in our DFT code (216 atoms): 36 s on one H200.", "r²SCAN in our DFT code: both charges' relaxations, the points of both curves, and the searches for lower electronic states (217 atoms): 3,658 s on 32 vCPUs (AMD EPYC).", "r²SCAN relaxation of the perfect supercell, and band edges in the primitive cell, in our DFT code (216 atoms): 57 s on 32 vCPUs (AMD EPYC)."]}